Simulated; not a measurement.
{"material": "amorphous In₅₄Sn₃₇Ga₉ oxide", "family": "amorphous oxide semiconductors", "design": {"base": "In", "second": "Sn", "second_percent": 37, "third": "Ga", "third_percent": 9, "fourth": null, "fourth_percent": 0}, "nominal_atomic_percent": {"Ga": 3.35, "In": 20.11, "O": 62.76, "Sn": 13.78}, "method": "One cell of this glass, which learned potentials quenched from the melt and DFT then relaxed. One cell's values scatter about the glass's. Springs kept the hot anions from pairing. So fast a quench leaves more disorder than a real glass has, and the composition may really crystallise or unmix. VASP then calculated the cells in r²SCAN+rVV10 at one k-point, without spin. A cell counts as relaxed if no force is over 0.15 eV/Å. A learned potential proposes how the ions follow a strain or a field, and directions in which it slides are pinned. That can leave one cell's modulus a fifth too high. The moduli are Voigt's averages, an upper bound. Neighbours are counted within 1.32 times the cation's usual distance to its three nearest anions, and their means are over the cations. The mean bond length averages each kind of bond's median. The formation energy is from the elements' crystals and molecules, whose runs had their own cutoff and k-meshes, with no correction. The electrons' responses are plain r²SCAN's. The spectrum is of independent electrons on a finer mesh, with the empty bands raised by HSE06's shift. Tauc's line is fitted where α is 30,000 to 200,000 per cm, and no gap is given where it ends well below the cells' lowest transitions. The index is at 633 nm, from ε∞ in a finite field, with that spectrum's dispersion.", "check_against_measurements": {"summary": "Against measurements on dense films and bulk glasses of oxides and oxynitrides, this method's mean error, and its root-mean-square error in a change, were: density 1% low and 5% (45 cases); Young's modulus 18% low and 21% (29 cases); index 1% high and 3% (34 cases); dielectric constant κ 3% low and 37% (76 cases); Tauc gap 13% low and 23% (31 cases, and 1 with no value). Over amorphous materials of all sorts, they were 1% high and 2% for 50 bond lengths, and 1% high and 13% for 53 coordination numbers. No formation energy or thermal conductivity was compared.", "properties": {"density": {"bar": "met", "least_change_taken_as_resolved": "12%"}, "Young's modulus": {"bar": "missed, with an error in a change of 21% (23% among films), against a bar of 11% and 64% for predicting no change", "least_change_taken_as_resolved": "26%"}, "refractive index": {"bar": "missed, with an error in a change of 4.1% among films, against a bar of 3.5% and 19% for predicting no change", "least_change_taken_as_resolved": "7%"}, "dielectric constant κ": {"bar": "missed, with an error in a change of 37% (45% among films), against a bar of 15% and 90% for predicting no change", "least_change_taken_as_resolved": "57%"}, "mean bond length": {"bar": "missed, with an error in a change of 2.7% among films, against a bar of 2% and 22% for predicting no change", "least_change_taken_as_resolved": "4%"}, "mean coordination number": {"bar": "missed, with an error in a change of 13% (15% among films), against a bar of 10% and 69% for predicting no change", "least_change_taken_as_resolved": "17%"}}}, "atoms_in_the_cell": {"Ga": 3, "In": 21, "O": 64, "Sn": 14}, "density_g_per_cm3": 6.669, "youngs_modulus_gpa": 117.327, "mean_coordination": 5.632, "mean_bond_length_angstrom": 2.099, "formation_energy_ev_per_atom": -1.806, "bulk_modulus_gpa": 102.134, "shear_modulus_gpa": 44.831, "failures": [], "structure_from_the_learned_potential": {"cubic_cell_side_angstrom": 11.015, "positions_angstrom": {"Ga": [[8.265, 3.887, 4.368], [9.2, 6.96, 3.444], [7.527, 0.706, 9.2]], "In": [[5.847, 5.684, 4.585], [2.787, 6.709, 4.55], [4.057, 4.81, 1.606], [10.737, 2.084, 9.774], [6.081, 4.346, 9.984], [9.207, 9.35, 1.626], [5.374, 7.413, 7.277], [10.709, 2.259, 5.999], [5.749, 10.393, 0.686], [2.933, 9.696, 2.711], [5.391, 1.9, 6.648], [3.817, 1.835, 10.346], [3.803, 4.621, 7.583], [1.377, 7.306, 8.137], [10.763, 5.6, 6.045], [5.59, 9.699, 4.841], [7.653, 8.537, 9.643], [8.235, 0.766, 4.325], [0.964, 7.093, 1.328], [8.16, 3.514, 7.31], [0.313, 9.052, 5.04]], "O": [[2.965, 10.88, 9.767], [10.344, 5.97, 2.308], [1.174, 10.18, 6.728], [3.535, 9.352, 4.994], [8.569, 1.759, 10.334], [3.902, 0.515, 7.148], [4.228, 3.446, 5.885], [4.862, 3.36, 0.328], [1.556, 10.926, 1.475], [5.634, 9.482, 7.172], [5.7, 0.374, 9.678], [10.97, 8.795, 0.732], [4.171, 6.159, 6.091], [10.355, 2.67, 1.632], [4.806, 3.096, 8.617], [7.489, 7.523, 7.846], [0.535, 6.431, 10.304], [7.683, 9.747, 0.282], [10.979, 0.106, 10.072], [7.121, 1.758, 7.749], [8.515, 6.83, 10.64], [4.372, 3.298, 3.087], [3.523, 1.093, 4.157], [7.626, 5.396, 3.277], [1.673, 4.89, 1.448], [10.318, 6.662, 7.879], [7.977, 7.684, 2.216], [5.684, 6.141, 0.519], [7.683, 9.83, 4.896], [1.405, 10.529, 3.988], [10.157, 4.195, 4.434], [1.977, 5.251, 8.286], [6.361, 7.617, 5.321], [2.777, 8.397, 0.407], [10.027, 8.644, 3.507], [9.129, 6.738, 5.268], [1.761, 2.036, 5.912], [6.679, 1.071, 1.612], [10.25, 3.978, 7.212], [1.375, 2.502, 3.125], [9.862, 9.228, 6.567], [10.325, 1.308, 7.833], [5.452, 8.811, 10.096], [1.876, 2.719, 10.099], [8.607, 2.406, 5.625], [4.369, 6.118, 3.225], [5.101, 5.98, 8.826], [6.05, 0.949, 4.688], [7.026, 4.432, 5.713], [0.671, 8.965, 9.055], [7.678, 4.112, 0.604], [1.9, 7.857, 3.07], [8.511, 10.224, 8.681], [4.11, 0.728, 1.15], [10.33, 0.799, 4.535], [1.768, 4.798, 4.386], [1.172, 7.21, 5.923], [7.888, 4.724, 8.911], [3.27, 5.609, 10.782], [7.87, 2.576, 3.176], [5.049, 9.97, 2.727], [10.567, 4.08, 10.157], [3.451, 8.129, 8.491], [9.332, 0.352, 2.151]], "Sn": [[0.279, 4.183, 2.742], [7.549, 5.983, 1.28], [10.547, 10.353, 8.121], [9.633, 5.681, 9.431], [4.383, 10.12, 8.584], [1.393, 9.884, 10.748], [2.555, 0.097, 5.668], [8.172, 8.306, 6.135], [4.193, 7.262, 10.298], [1.549, 4.675, 10.278], [8.349, 2.224, 1.276], [5.083, 1.388, 2.835], [0.253, 0.849, 2.734], [2.836, 3.033, 4.471]]}}, "structure_relaxed_by_dft": {"cubic_cell_side_angstrom": 10.973, "positions_angstrom": {"Ga": [[8.224, 3.87, 4.364], [9.142, 6.956, 3.42], [7.492, 0.661, 9.208]], "In": [[5.777, 5.615, 4.581], [2.79, 6.779, 4.557], [4.014, 4.833, 1.616], [10.692, 2.09, 9.696], [6.046, 4.282, 9.969], [9.163, 9.342, 1.598], [5.354, 7.377, 7.254], [10.684, 2.27, 5.963], [5.725, 10.294, 0.734], [2.937, 9.684, 2.602], [5.392, 1.86, 6.6], [3.796, 1.805, 10.362], [3.789, 4.587, 7.596], [1.376, 7.27, 8.104], [10.744, 5.583, 6.027], [5.578, 9.595, 4.749], [7.643, 8.492, 9.598], [8.22, 0.735, 4.301], [0.944, 7.086, 1.33], [8.134, 3.455, 7.304], [0.336, 9.043, 4.969]], "O": [[2.962, 10.829, 9.761], [10.282, 5.945, 2.291], [1.163, 10.185, 6.668], [3.528, 9.287, 5.003], [8.538, 1.765, 10.29], [3.887, 0.512, 7.134], [4.238, 3.436, 5.896], [4.837, 3.311, 0.419], [1.515, 10.919, 1.411], [5.639, 9.449, 7.15], [5.656, 0.364, 9.695], [10.904, 8.764, 0.685], [4.131, 6.126, 6.087], [10.315, 2.69, 1.674], [4.761, 3.054, 8.651], [7.465, 7.459, 7.82], [0.535, 6.42, 10.256], [7.684, 9.778, 0.222], [10.912, 0.114, 9.998], [7.076, 1.722, 7.749], [8.476, 6.79, 10.611], [4.427, 3.397, 3.155], [3.568, 1.14, 4.155], [7.577, 5.387, 3.274], [1.678, 4.9, 1.45], [10.261, 6.658, 7.84], [7.914, 7.687, 2.188], [5.632, 6.12, 0.539], [7.665, 9.765, 4.852], [1.458, 10.53, 3.926], [10.124, 4.163, 4.433], [1.931, 5.2, 8.228], [6.338, 7.553, 5.298], [2.759, 8.359, 0.41], [10.0, 8.63, 3.451], [9.111, 6.704, 5.241], [1.771, 2.044, 5.896], [6.657, 1.044, 1.588], [10.216, 3.972, 7.213], [1.427, 2.523, 3.091], [9.834, 9.199, 6.496], [10.261, 1.317, 7.772], [5.454, 8.755, 10.066], [1.859, 2.696, 10.079], [8.572, 2.369, 5.604], [4.326, 6.15, 3.22], [5.095, 5.94, 8.801], [6.047, 0.912, 4.635], [6.986, 4.396, 5.72], [0.674, 8.943, 8.977], [7.633, 4.088, 0.618], [1.846, 7.878, 3.071], [8.475, 10.165, 8.595], [4.079, 0.688, 1.267], [10.319, 0.797, 4.501], [1.754, 4.822, 4.392], [1.168, 7.214, 5.907], [7.844, 4.679, 8.889], [3.268, 5.546, 10.693], [7.768, 2.572, 3.162], [5.042, 9.649, 2.656], [10.505, 4.066, 10.153], [3.443, 8.097, 8.469], [9.296, 0.381, 2.132]], "Sn": [[0.295, 4.193, 2.751], [7.496, 5.963, 1.284], [10.504, 10.323, 8.045], [9.579, 5.653, 9.376], [4.378, 10.079, 8.559], [1.362, 9.848, 10.671], [2.579, 0.103, 5.625], [8.146, 8.256, 6.118], [4.183, 7.224, 10.267], [1.524, 4.654, 10.236], [8.326, 2.211, 1.274], [5.125, 1.52, 2.824], [0.275, 0.88, 2.705], [2.837, 3.063, 4.486]]}}, "run_times": ["melt and quench on the learned potential PET-MAD-S 1.6 (with VASP's single points, to correct its pressure), 6 runs (102 atoms): 2,226 to 8,003 s each on 16 vCPUs (AMD EPYC, Intel Xeon).", "r²SCAN+rVV10 relaxation in VASP, 6 runs (102 atoms): 1,055 to 6,837 s each on 16 vCPUs (AMD EPYC, Intel Xeon).", "r²SCAN response to a field in VASP, 4 runs (102 atoms): 1,497 to 3,635 s each on 16 vCPUs (AMD EPYC, Intel Xeon).", "r²SCAN+rVV10 force constants in VASP, 4 runs (102 atoms): 1,724 to 1,786 s each on 16 vCPUs (AMD EPYC, Intel Xeon).", "r²SCAN+rVV10 elastic constants in VASP, 6 runs (102 atoms): 2,976 to 4,625 s each on 16 vCPUs (AMD EPYC, Intel Xeon).", "HSE06 levels in VASP, 4 runs (102 atoms): 340 to 500 s each on 16 vCPUs (AMD EPYC).", "r²SCAN optical spectrum in VASP, 4 runs (102 atoms): 1,603 to 2,422 s each on 16 vCPUs (AMD EPYC, Intel Xeon)."]}